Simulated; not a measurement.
{"formula": "NaTlNpBr6", "space_group": "P-31c", "property": "relaxed structure and formation energy", "method": {"name": "r²SCAN+U (U = 1 eV on Np)", "program": "dft", "known_error": "On 18 oxides and halides of Np and Pu in our tests, each left out of the fit of its elements' energies, it missed measured formation enthalpies by 0.04 eV per atom on average, but, partly against estimated enthalpies, it put some halides 0.05 to 0.27 too low."}, "notes": ["A learned potential took the relaxation's first steps, and DFT finished it. No distortion of lower symmetry was looked for, except any that an order of spins or orbitals brings, so the crystal may be unstable against one.", "The values with spin–orbit coupling rest on a further run, with no atom moved and the spins started along c. All the others leave it out.", "The hull is built from a list of measured and predicted phases of these elements, in the same method. Most of those were relaxed by a learned potential and then loosely by DFT, which in a few left the potential's cell as it was.", "The energies of the metals with a U, and of O₂, F₂ and Cl₂, each have a shift that is fitted to measured formation enthalpies.", "In our tests on halides, partly against estimated enthalpies, the method favoured trivalent Np too much, by up to 0.25 eV per atom, which bears on the energy above the hull.", "The formation energy is relative to bcc Na, hcp Tl, Np's fitted energy and solid Br₂.", "Our list of phases has no other structure of this formula, so none was compared.", "The moments on neptunium are the spins alone, without the orbital moment, which opposes the spin and is usually as large or larger. The real moments on neptunium, and their order, may be quite different, or they may vanish.", "Neptunium has no stable isotope, so this crystal is radioactive.", "The formation energy isn't corrected for spin–orbit coupling.", "In our tests on NpO₂ and PuO₂, the gap in r²SCAN+U was 0.9 to 1.4 eV too narrow (against the measured gaps in McCleskey et al., J. Appl. Phys. 113, 013515, 2013).", "r²SCAN+U can choose the wrong magnetic order, or give one to a crystal that really has none."], "caution": "Some of these results are doubtful; see the notes after them.", "values": {"formation_energy_eV_per_atom": -1.543, "energy_above_hull_meV_per_atom": 8, "band_gap_eV": 1.68, "gap_is_direct": false, "least_direct_gap_eV": 1.84, "density_g_per_cm3": 4.65, "volume_Å3_per_atom": 37.43, "magnetic_order": "ferromagnetic", "kind_of_order_is_decided_in_this_method": false, "net_moment_μB_per_formula_unit": 3.0, "band_gap_with_spin_orbit_eV": 1.62, "dimensions_of_bonding": 3, "is_polar": false, "nearest_neighbours_Å": {"Np–Br": 2.78, "Na–Br": 2.96, "Tl–Br": 3.31}, "neighbours": {"Na": "6 Br at 2.96 Å [NaBr₆ octahedron, angles 80 to 94°]", "Tl": "6 Br at 3.31 Å [TlBr₆ octahedron]", "Np": "6 Br at 2.78 Å [NpBr₆ octahedron, angles 86 to 94°]", "Br": "1 Np at 2.78 Å, 1 Na at 2.96 Å and 1 Tl at 3.31 Å"}, "lowest_mixture_of_other_formulas": [{"formula": "Na2NpBr6", "space_group": "P-3m1", "share_of_atoms": 0.5, "formation_energy_eV_per_atom": -1.71, "structure_is_by_analogy": true}, {"formula": "Tl2NpBr6", "space_group": "P2_1/c", "share_of_atoms": 0.5, "formation_energy_eV_per_atom": -1.392, "structure_is_from": "Alexandria"}], "energy_above_that_mixture_meV_per_atom": 8}, "structure": {"cell": {"a": 7.459, "c": 13.982}, "sites": [["Na", "2c", "1/3", "2/3", 0.25], ["Tl", "2b", 0, 0, 0], ["Np", "2d", "2/3", "1/3", 0.25], ["Br", "12i", 0.0192, 0.3738, 0.6352]], "relaxed_in": "r²SCAN+U (U = 1 eV on Np)", "before_relaxation": {"source": "a calculated one from the Alexandria database", "space_group": "P-31c", "cell": {"a": 7.549, "c": 14.146}, "sites": [["Na", "2c", "1/3", "2/3", 0.25], ["Tl", "2b", 0, 0, 0], ["Np", "2d", "2/3", "1/3", 0.25], ["Br", "12i", 0.0231, 0.3756, 0.6364]]}}, "notes_on_the_results": {"notes": ["Through its 6 Br, Na shares edges with 3 Np, and corners with 6 Tl. Through its 6 Br, Tl shares corners with 6 Na and 6 Np. Through its 6 Br, Np shares edges with 3 Na, and corners with 6 Tl.", "The magnetic order is undecided, since the lowest states are too close to rank with confidence. The spins lie 7.5 Å or more apart and hardly couple, so they would be paramagnetic at all but the lowest temperatures.", "The gap depends on the order: in r²SCAN+U and on the same k-points, another state, with opposed spins and no net moment, has a gap that is 0.05 eV wider.", "Occupations of the f shells' natural orbitals, out of 1 for each spin, with U = 1 eV on Np: Np, majority 1.00 × 3, 0.17, 0.16 × 2, 0.00 and minority 0.10, 0.09 × 2, 0.03 × 2, 0.02, 0.00. These 5f orbitals are found without spin–orbit coupling, which would mix them, so the real states are combinations of them.", "The electrons with a U may settle in several states, and this is the lowest that a search found in this cell.", "The band gap runs from the top of the valence bands at Γ in the minority spin to the bottom of the conduction bands at a point near k = (0.33, 0.33, 0.44) in the other. The least direct gap within one spin lies at Γ. Here k is in the reciprocal axes of the conventional cell."]}, "run_times": {"relaxation_and_ground_state": ["The learned potential PET-OMat, first guess at the structure, which DFT may not use (18 atoms): 9 s on 4 vCPUs (Intel Xeon).", "r²SCAN+U single point, 8 runs (18 atoms): from 28 s (12 k-points, spin-polarised, light settings) to 97 s (18 k-points, spin-polarised) on 4 vCPUs (Intel Xeon), summing to 7.6 min.", "r²SCAN+U single point, 4 runs (36 atoms, spin-polarised, light settings): from 17 s (9 k-points) to 66 s (16 k-points) on 16 vCPUs, summing to 3.0 min.", "r²SCAN+U search for the lowest filling of the orbitals, 2 runs (18 atoms, spin-polarised, light settings): 31 s (4 k-points) and 84 s (2×2×2 k-mesh) on 4 vCPUs (Intel Xeon).", "r²SCAN+U relaxation, 3 runs (18 atoms, spin-polarised): from 50 s to 2.0 min (both of those: 75 k-points, 2 steps) on 16 vCPUs (Intel Xeon), summing to 4.7 min.", "r²SCAN+U single point with band energies, 3 runs (18 atoms, spin-polarised): from 30 s (12 k-points, bands at 12 k-points) to 59 s (75 k-points, bands at 30 k-points) on 16 vCPUs (Intel Xeon), summing to 2.2 min.", "r²SCAN+U+SOC single point with band energies (18 atoms, 12 k-points, bands at 12 k-points): 2.5 min on 16 vCPUs (Intel Xeon).", "Together these used 3.9 vCPU-hours."]}}